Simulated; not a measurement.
{"material": "amorphous Si₀.₈Al₀.₂O₁.₉ on monolayer WS₂", "family": "amorphous insulators on monolayer channels", "design": {"channel": "WS2", "host": "Si", "guest": "Al", "share": 0.2, "nitrogen": 0}, "what": "one periodic stack of amorphous Si₀.₈Al₀.₂O₁.₉ and monolayer WS₂, with two interfaces", "formula": "Al8W12H8O80S24Si32", "method": "A stack is periodic, with one perfect trigonal prismatic sheet of 12 formula units between the two faces of a film of the insulator. The film was melted and quenched alone by the learned potential PET-MAD, with every mass set to 25 u, and four hydrogens on each face, which extra anions balance (two H₂O in an oxide). Restraints kept it within 21 Å, the anions apart, and each hydrogen on an anion near its face. That potential, with D3's dispersion, laid the sheet on the film and set the stack's height. Then r²SCAN+rVV10 relaxed its atoms for up to about eight steps at Γ, and r²SCAN at one other k-point lined up the sheet and the film's middle by the potentials at their atoms. The insulator's edges are medians over 6 cells of the glass alone, which PET-MAD quenched and r²SCAN relaxed. They are from PBE0 with 1/ε∞ of exact exchange, in one snapshot of PET-MAD's zero-point and 300 K vibrations. The sheet is cut from the 2H crystal, as r²SCAN+rVV10 relaxes that. Its edges are the free sheet's in HSE06, each moved as spin–orbit coupling moves r²SCAN's. The code is our DFT code, but for the crystal, the spin–orbit shifts and the glass's ε∞, which are VASP's.", "check_against_measurements": {"summary": "This method failed its check, against 20 barriers for holes by photoemission on MoS₂ and WS₂ of one or more layers. A change of insulator was 1.31 eV off (root mean square), where 0.5 was allowed and predicting no change gives 1.28. The values were 1.0 eV off, and the worst, one each of TiO₂ and ZnO, 2.5 eV. Three changes of channel on silica were 0.95 eV off, against 0.57. Six conduction edges by internal photoemission were from 0.4 eV too low to 1.4 eV too high. These figures are from before hydrogen was tethered to the anions in the melt. The channel's gap, which the barrier for electrons subtracts, is unchecked, as are the density, the permittivity and the bonds.", "properties": {}}, "caveats": ["The barriers rest on the dipoles of the film's faces, which the potential and the assumed amount of hydrogen set, and the standard errors leave that out. The potential feels no long-range field, and nothing keeps a film unpolarised. So a stack's barriers are for the film's middle, between faces whose own can differ by 2 eV. An insulator that is grown on a sheet may meet it quite differently, and its screening of the sheet's gap isn't included.", "A stack has a gap if r²SCAN gives it over 0.3 eV at its one k-point. The others are averaged in, and the mean is unsound if they are the majority.", "By our own rule, a cell is partly crystallised if its cations' strongest Bragg peak is over half a perfect crystal's. Glassy ones have 0.15 to 0.4 of it, and some lie between.", "The hybrid's gaps of these glasses can miss those of real films by about 2 eV either way. Silica's is 9.9 eV against a measured 8.9 (Afanas'ev and Stesmans, 2000).", "The quick quench leaves defects in some films, such as molecules of water, or silicon with under four anions."], "against_photoemission": "This very pair wasn't compared. In the check's SiO₂ on monolayer WS₂, the barrier for holes is 0.97 eV above one group's measured value. In the check's SiO₂ on multilayer WS₂, the insulator's conduction edge over the channel's valence edge is 0.59 eV above one group's measured value, and the barrier for holes is 0.85 eV above one group's measured value. This design may miss by another amount.", "this_stack": {"electron_barrier_ev": 2.315, "hole_barrier_ev": 4.572, "r2scan_gap_at_one_k_point_ev": 2.453}, "mean_of_all_stacks": {"electron_barrier_ev": 2.526, "hole_barrier_ev": 4.361, "percent_with_a_gap": 93.75}, "partly_crystallised": false, "strongest_bragg_peak_of_the_cations": 0.24, "closest_pair_across_without_hydrogen": {"atoms": "S–O", "angstrom": 3.01}, "hydrogens_on_no_anion": 0, "oxygens_with_two_or_more_hydrogens": 3, "silicons_with_under_four_anions": 1, "quench_ps": 13.8, "structure_from_learned_potential": {"lattice_angstrom": [[10.97, 0.0, 0.0], [-5.485, 9.5, 0.0], [0.0, 0.0, 24.568]], "sites_fractional": [["W", 0.1798, 0.6636, 0.0607], ["S", 0.8463, 0.3299, 0.997], ["S", 0.8462, 0.3295, 0.1236], ["W", 0.3469, 0.9972, 0.0607], ["S", 0.0133, 0.6633, 0.9967], ["S", 0.013, 0.6637, 0.124], ["W", 0.1797, 0.1638, 0.0609], ["S", 0.8471, 0.8297, 0.9974], ["S", 0.8483, 0.8314, 0.1237], ["W", 0.3462, 0.4964, 0.0616], ["S", 0.0134, 0.1635, 0.9968], ["S", 0.0122, 0.163, 0.1243], ["W", 0.5127, 0.8295, 0.0606], ["S", 0.1808, 0.497, 0.9974], ["S", 0.1788, 0.497, 0.1247], ["W", 0.5132, 0.3301, 0.0615], ["S", 0.1807, 0.9979, 0.9969], ["S", 0.1803, 0.997, 0.1242], ["W", 0.6802, 0.6635, 0.061], ["S", 0.3473, 0.3308, 0.9977], ["S", 0.346, 0.3296, 0.1251], ["W", 0.8469, 0.997, 0.0603], ["S", 0.5128, 0.6623, 0.9979], ["S", 0.5139, 0.6647, 0.1247], ["W", 0.6794, 0.1633, 0.0607], ["S", 0.3468, 0.83, 0.9973], ["S", 0.3469, 0.8307, 0.1243], ["W", 0.8469, 0.4969, 0.0606], ["S", 0.5138, 0.1648, 0.9978], ["S", 0.513, 0.1627, 0.1246], ["W", 0.0144, 0.8304, 0.0604], ["S", 0.6796, 0.4968, 0.9976], ["S", 0.6813, 0.4977, 0.1247], ["W", 0.0134, 0.3298, 0.0606], ["S", 0.6793, 0.9966, 0.9972], ["S", 0.6793, 0.996, 0.1236], ["O", 0.1938, 0.0387, 0.6755], ["O", 0.9274, 0.771, 0.3866], ["O", 0.5478, 0.5491, 0.6405], ["O", 0.2646, 0.5207, 0.4672], ["O", 0.0057, 0.2237, 0.3669], ["Si", 0.9463, 0.5158, 0.2845], ["Si", 0.2856, 0.1767, 0.3592], ["Al", 0.7372, 0.9457, 0.2817], ["O", 0.8406, 0.5653, 0.3088], ["Si", 0.2152, 0.9009, 0.7768], ["O", 0.4275, 0.5852, 0.3793], ["Si", 0.2526, 0.181, 0.8056], ["O", 0.287, 0.6827, 0.2973], ["O", 0.2834, 0.3207, 0.361], ["O", 0.386, 0.33, 0.8226], ["Si", 0.8805, 0.1284, 0.6543], ["O", 0.8903, 0.333, 0.428], ["O", 0.379, 0.0231, 0.8933], ["Si", 0.4606, 0.8619, 0.7681], ["O", 0.699, 0.5694, 0.5529], ["O", 0.3184, 0.8546, 0.7446], ["O", 0.1424, 0.9431, 0.4681], ["O", 0.1203, 0.0507, 0.3707], ["Si", 0.7854, 0.3846, 0.452], ["O", 0.3318, 0.3018, 0.6678], ["O", 0.882, 0.7712, 0.8479], ["O", 0.4723, 0.5078, 0.7419], ["O", 0.8093, 0.075, 0.7151], ["Si", 0.6632, 0.9165, 0.5679], ["O", 0.6595, 0.9964, 0.412], ["O", 0.0083, 0.4595, 0.3335], ["O", 0.5762, 0.175, 0.2581], ["O", 0.6087, 0.5976, 0.8311], ["O", 0.9171, 0.564, 0.8071], ["Si", 0.2108, 0.5389, 0.6263], ["Si", 0.1467, 0.945, 0.6199], ["O", 0.8509, 0.3773, 0.2457], ["O", 0.2751, 0.7739, 0.5174], ["O", 0.0437, 0.165, 0.6586], ["Si", 0.3533, 0.8354, 0.577], ["Si", 0.4615, 0.1569, 0.4606], ["Al", 0.266, 0.6873, 0.4517], ["O", 0.481, 0.0267, 0.3458], ["Si", 0.5273, 0.4558, 0.7936], ["O", 0.0413, 0.8248, 0.7527], ["O", 0.3946, 0.7841, 0.4007], ["O", 0.1668, 0.1936, 0.7538], ["O", 0.3232, 0.6993, 0.6111], ["O", 0.1838, 0.8416, 0.3404], ["Si", 0.5746, 0.5908, 0.5767], ["O", 0.0699, 0.6586, 0.2556], ["O", 0.8887, 0.9807, 0.3154], ["O", 0.8444, 0.3815, 0.7139], ["O", 0.4913, 0.8835, 0.8292], ["O", 0.148, 0.8117, 0.8332], ["O", 0.979, 0.6964, 0.5447], ["O", 0.7798, 0.0004, 0.614], ["Si", 0.9016, 0.4119, 0.6534], ["O", 0.7942, 0.5055, 0.4132], ["Al", 0.2106, 0.1066, 0.5096], ["Si", 0.5747, 0.614, 0.4099], ["O", 0.8294, 0.4782, 0.6153], ["O", 0.1725, 0.4384, 0.5716], ["O", 0.4393, 1.0, 0.4516], ["O", 0.22, 0.2798, 0.4909], ["Si", 0.8368, 0.5502, 0.5572], ["Si", 0.9148, 0.7727, 0.6983], ["O", 0.8321, 0.4393, 0.5127], ["O", 0.7207, 0.7918, 0.2389], ["Si", 0.2156, 0.7768, 0.2875], ["O", 0.8777, 0.2627, 0.6303], ["Si", 0.7359, 0.9303, 0.4478], ["Si", 0.4996, 0.9562, 0.3998], ["Si", 0.816, 0.618, 0.3671], ["O", 0.4496, 0.5719, 0.2719], ["Si", 0.4311, 0.0652, 0.2894], ["Al", 0.1143, 0.7854, 0.5009], ["O", 0.7456, 0.8701, 0.7944], ["O", 0.1449, 0.1131, 0.8562], ["O", 0.3284, 0.9233, 0.2543], ["O", 0.8256, 0.8544, 0.6984], ["Si", 0.4154, 0.4688, 0.6807], ["Si", 0.7401, 0.2156, 0.2678], ["O", 0.7373, 0.9762, 0.5099], ["O", 0.2984, 0.067, 0.7834], ["O", 0.5626, 0.8517, 0.7236], ["O", 0.5846, 0.8496, 0.316], ["Si", 0.1809, 0.1771, 0.6886], ["O", 0.3894, 0.1631, 0.5157], ["Si", 0.9728, 0.0605, 0.3683], ["O", 0.6498, 0.7594, 0.4438], ["O", 0.5224, 0.9334, 0.5727], ["Si", 0.2672, 0.4292, 0.5233], ["O", 0.4233, 0.4961, 0.5475], ["Si", 0.9809, 0.7254, 0.8165], ["O", 0.8127, 0.6171, 0.7153], ["Si", 0.9206, 0.309, 0.3658], ["O", 0.1197, 0.7087, 0.4376], ["O", 0.6248, 0.3922, 0.7787], ["O", 0.4988, 0.4731, 0.4457], ["O", 0.7724, 0.2239, 0.3333], ["O", 0.7617, 0.0913, 0.244], ["O", 0.2668, 0.9052, 0.6028], ["O", 0.668, 0.6153, 0.3592], ["O", 0.3737, 0.175, 0.4108], ["Al", 0.4292, 0.7085, 0.3334], ["Si", 0.7275, 0.7597, 0.8421], ["Al", 0.3285, 0.4213, 0.4201], ["O", 0.8948, 0.9965, 0.4261], ["O", 0.6155, 0.7529, 0.5714], ["O", 0.125, 0.0268, 0.5703], ["Al", 0.1046, 0.8544, 0.3993], ["O", 0.3468, 0.1493, 0.3038], ["Si", 0.7375, 0.9117, 0.7327], ["O", 0.6261, 0.2588, 0.4531], ["O", 0.004, 0.8064, 0.6432], ["O", 0.2925, 0.5081, 0.6738], ["O", 0.6895, 0.8167, 0.8964], ["Al", 0.7943, 0.4749, 0.7544], ["O", 0.0701, 0.5254, 0.6505], ["H", 0.4229, 0.4855, 0.2918], ["H", 0.7963, 0.7725, 0.2455], ["H", 0.6331, 0.707, 0.2498], ["H", 0.3735, 0.551, 0.2469], ["H", 0.1839, 0.0929, 0.8878], ["H", 0.3026, 0.9375, 0.908], ["H", 0.4302, 0.9897, 0.8713], ["H", 0.6286, 0.8548, 0.8881]]}, "structure_after_r2scan": {"lattice_angstrom": [[10.97, 0.0, 0.0], [-5.485, 9.5, 0.0], [0.0, 0.0, 24.568]], "sites_fractional": [["W", 0.1845, 0.6404, 0.0604], ["S", 0.8507, 0.3067, 0.9967], ["S", 0.8514, 0.3072, 0.1241], ["W", 0.3518, 0.9744, 0.0605], ["S", 0.0178, 0.6401, 0.9963], ["S", 0.0178, 0.6401, 0.1241], ["W", 0.1842, 0.1403, 0.0606], ["S", 0.8517, 0.8069, 0.9968], ["S", 0.8527, 0.8071, 0.1239], ["W", 0.3507, 0.4734, 0.0608], ["S", 0.0176, 0.1403, 0.9966], ["S", 0.0173, 0.1401, 0.1245], ["W", 0.5174, 0.8068, 0.0603], ["S", 0.1845, 0.4734, 0.9967], ["S", 0.1841, 0.4739, 0.1246], ["W", 0.5179, 0.3072, 0.061], ["S", 0.185, 0.9742, 0.9965], ["S", 0.1847, 0.9736, 0.1244], ["W", 0.6844, 0.6402, 0.0605], ["S", 0.3514, 0.307, 0.9969], ["S", 0.3505, 0.3067, 0.1248], ["W", 0.8509, 0.9736, 0.0604], ["S", 0.5169, 0.6393, 0.9968], ["S", 0.5175, 0.6404, 0.1244], ["W", 0.6842, 0.1406, 0.061], ["S", 0.3511, 0.8074, 0.9965], ["S", 0.351, 0.807, 0.1243], ["W", 0.8511, 0.4737, 0.0604], ["S", 0.519, 0.1419, 0.9973], ["S", 0.5174, 0.1401, 0.1249], ["W", 0.0186, 0.8069, 0.0603], ["S", 0.684, 0.4735, 0.9967], ["S", 0.6851, 0.4741, 0.1247], ["W", 0.0177, 0.3069, 0.0605], ["S", 0.6842, 0.9751, 0.997], ["S", 0.6837, 0.9727, 0.1242], ["O", 0.1885, 0.0442, 0.6751], ["O", 0.9274, 0.7811, 0.3847], ["O", 0.5478, 0.5561, 0.64], ["O", 0.2608, 0.5258, 0.4674], ["O", 0.0045, 0.2317, 0.3699], ["Si", 0.9461, 0.5223, 0.2857], ["Si", 0.2831, 0.1834, 0.359], ["Al", 0.7357, 0.9538, 0.2811], ["O", 0.8355, 0.5605, 0.3134], ["Si", 0.2182, 0.9099, 0.779], ["O", 0.4257, 0.5931, 0.3797], ["Si", 0.2487, 0.1898, 0.8046], ["O", 0.2839, 0.6916, 0.2977], ["O", 0.2822, 0.3282, 0.3605], ["O", 0.3827, 0.3363, 0.8233], ["Si", 0.878, 0.1354, 0.6542], ["O", 0.8884, 0.3455, 0.428], ["O", 0.3906, 0.0267, 0.8875], ["Si", 0.4625, 0.8631, 0.7693], ["O", 0.6975, 0.5758, 0.5528], ["O", 0.3232, 0.865, 0.7477], ["O", 0.1393, 0.9486, 0.4683], ["O", 0.1178, 0.0588, 0.3711], ["Si", 0.7825, 0.3937, 0.4534], ["O", 0.3287, 0.3071, 0.6635], ["O", 0.8808, 0.7734, 0.848], ["O", 0.471, 0.5048, 0.7406], ["O", 0.8113, 0.082, 0.7154], ["Si", 0.6609, 0.9232, 0.5679], ["O", 0.6582, 0.0013, 0.4111], ["O", 0.0119, 0.4659, 0.3335], ["O", 0.5762, 0.1855, 0.2589], ["O", 0.6059, 0.6051, 0.8296], ["O", 0.9224, 0.57, 0.8081], ["Si", 0.2089, 0.5441, 0.6271], ["Si", 0.1434, 0.9485, 0.6201], ["O", 0.8518, 0.386, 0.2461], ["O", 0.2732, 0.7798, 0.5171], ["O", 0.0421, 0.1742, 0.6567], ["Si", 0.3506, 0.8409, 0.5769], ["Si", 0.4592, 0.1636, 0.4602], ["Al", 0.264, 0.6942, 0.451], ["O", 0.4812, 0.0346, 0.3457], ["Si", 0.5257, 0.4598, 0.7944], ["O", 0.044, 0.8314, 0.7539], ["O", 0.3926, 0.7906, 0.4008], ["O", 0.1689, 0.2064, 0.7515], ["O", 0.3184, 0.7049, 0.6113], ["O", 0.1873, 0.8553, 0.3413], ["Si", 0.5729, 0.5976, 0.5762], ["O", 0.0652, 0.6695, 0.2581], ["O", 0.8857, 0.9913, 0.3164], ["O", 0.8412, 0.3884, 0.715], ["O", 0.4927, 0.8725, 0.8302], ["O", 0.1492, 0.8199, 0.835], ["O", 0.9769, 0.6984, 0.5443], ["O", 0.7767, 0.0066, 0.6142], ["Si", 0.8986, 0.4183, 0.6546], ["O", 0.7954, 0.5246, 0.42], ["Al", 0.2074, 0.1114, 0.5098], ["Si", 0.5719, 0.6203, 0.4105], ["O", 0.8286, 0.4882, 0.6173], ["O", 0.1704, 0.444, 0.5723], ["O", 0.4408, 0.0082, 0.4517], ["O", 0.2162, 0.2842, 0.4923], ["Si", 0.8337, 0.5542, 0.558], ["Si", 0.9171, 0.7794, 0.7], ["O", 0.824, 0.4364, 0.5158], ["O", 0.7196, 0.8046, 0.2368], ["Si", 0.2142, 0.7872, 0.2882], ["O", 0.8719, 0.2686, 0.6309], ["Si", 0.7337, 0.9362, 0.4479], ["Si", 0.4978, 0.9618, 0.3993], ["Si", 0.8144, 0.6253, 0.3691], ["O", 0.4411, 0.5766, 0.2737], ["Si", 0.4308, 0.0738, 0.2895], ["Al", 0.1116, 0.7904, 0.5004], ["O", 0.7512, 0.8771, 0.7941], ["O", 0.1337, 0.119, 0.8525], ["O", 0.3276, 0.932, 0.2544], ["O", 0.8307, 0.8639, 0.6977], ["Si", 0.4144, 0.4726, 0.6796], ["Si", 0.7399, 0.2248, 0.2678], ["O", 0.7341, 0.9837, 0.5099], ["O", 0.2947, 0.0758, 0.7829], ["O", 0.5657, 0.8577, 0.7238], ["O", 0.5829, 0.8541, 0.3148], ["Si", 0.1789, 0.1848, 0.6867], ["O", 0.3864, 0.1684, 0.5155], ["Si", 0.9703, 0.0681, 0.3694], ["O", 0.6477, 0.765, 0.445], ["O", 0.5197, 0.9388, 0.5734], ["Si", 0.2641, 0.4345, 0.5235], ["O", 0.4211, 0.5035, 0.5473], ["Si", 0.9827, 0.7309, 0.8175], ["O", 0.8129, 0.6262, 0.7195], ["Si", 0.9198, 0.3172, 0.3663], ["O", 0.1179, 0.7156, 0.4372], ["O", 0.6256, 0.3974, 0.7818], ["O", 0.4944, 0.4788, 0.4459], ["O", 0.7724, 0.2326, 0.3335], ["O", 0.7604, 0.1002, 0.244], ["O", 0.2662, 0.9129, 0.6025], ["O", 0.6658, 0.6209, 0.3603], ["O", 0.3687, 0.1794, 0.411], ["Al", 0.4281, 0.7107, 0.3303], ["Si", 0.7279, 0.7651, 0.842], ["Al", 0.3256, 0.4286, 0.4194], ["O", 0.8937, 0.002, 0.4273], ["O", 0.6135, 0.7595, 0.5709], ["O", 0.1199, 0.028, 0.5702], ["Al", 0.1032, 0.8637, 0.3991], ["O", 0.346, 0.1575, 0.3039], ["Si", 0.7405, 0.9183, 0.7328], ["O", 0.6229, 0.2686, 0.451], ["O", 0.0051, 0.8075, 0.6446], ["O", 0.2937, 0.5157, 0.674], ["O", 0.693, 0.8222, 0.8966], ["Al", 0.7948, 0.4816, 0.7572], ["O", 0.068, 0.5286, 0.6521], ["H", 0.4178, 0.4883, 0.2915], ["H", 0.7986, 0.7898, 0.2311], ["H", 0.6381, 0.7154, 0.2477], ["H", 0.3699, 0.5543, 0.2461], ["H", 0.1659, 0.1115, 0.8881], ["H", 0.3041, 0.9446, 0.8984], ["H", 0.445, 0.9867, 0.8724], ["H", 0.6243, 0.8515, 0.8897]]}, "definitions": "The barrier for holes is the channel's valence edge less the insulator's, and that for electrons is the insulator's conduction edge less the channel's. By our own rule, the glass's valence edge passes over one filled level for every 20 anions, which in oxides usually puts it 0.2 to 0.7 eV under the highest, and with nitrogen can put it further. Its conduction edge passes over up to as many empty levels that are spread over fewer than ten atoms.", "run_times": ["r²SCAN and HSE06 on the channel in our DFT code, 2 runs (3 to 12 atoms): 22 to 28 s each on 16 vCPUs (AMD EPYC, Intel Xeon).", "melt, quench and vibrations of the glass with PET-MAD, 6 runs (116 atoms): 2,184 to 2,346 s each on 4 vCPUs (AMD EPYC).", "r²SCAN relaxation of the glass in our DFT code, 6 runs (116 atoms): 107 to 225 s each on 16 vCPUs (AMD EPYC, Intel Xeon).", "levels of the glass in our DFT code, once with HSE06 and twice with dielectric-dependent PBE0, 6 runs (116 atoms): 189 to 423 s each on 16 vCPUs (AMD EPYC).", "melt and quench of the film with PET-MAD, 16 runs (128 atoms): 1,757 to 4,243 s each on 4 vCPUs (AMD EPYC).", "relaxation of the sheet on the film with PET-MAD and D3, 16 runs (164 atoms): 246 to 964 s each on 4 vCPUs (AMD EPYC, Intel Xeon).", "r²SCAN+rVV10 relaxation of the stack in our DFT code, 16 runs (164 atoms): 51 to 255 s each on 16 vCPUs (AMD EPYC, Intel Xeon)."]}